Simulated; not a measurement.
{"step": "MoH2Cp2* → MoH2(Cp)* + (Cp)*", "covered_by": "I*, 8 in the cell, or 4.8 a nm²", "abbreviations": {"Cp": "cyclopentadienyl, C5H5"}, "face": "tetragonal MoSi₂(112)", "about": "Part of a network of reactions for the thermal atomic layer deposition of MoSi2 on itself. The slab was cut from the crystal at rev-vdW-DF2's lattice (a = 3.215, c = 7.867 Å), and is 8.3 Å thick, with its lowest 57% of atoms held and Si outermost. In rev-vdW-DF2 it had the lowest surface energy of 19 endings of 9 low-index faces that aren't polar, each in its smallest cell, at chemical potentials midway between those of the film's equilibria with its two neighbouring solids. In rev-vdW-DF2's tests of this slab with Cl, CO and an adatom, a finer k-mesh than the energies' moved an energy of adsorption by up to 0.02 eV (1.8%), a wider cell (where the site was the same) by 0.03 eV (2.3%), and more held layers by 0.09 eV (7.4%), where the percentages are of those energies' mean size. Its outer atoms shift off their symmetric places, in patterns that lie within 0.02 eV a cell of one another. The film is taken to be this form of the crystal, though it may grow in another, or be amorphous.", "method": "Plane-wave PAW DFT in our DFT code. rev-vdW-DF2 made the structures and vibrations, from starts that learned potentials proposed, and r²SCAN+rVV10, optB88-vdW and RPBE are single points on those structures. optB88-vdW is close kin to rev-vdW-DF2, so their agreement shows little. RPBE has no dispersion, so it binds large fragments too weakly, to the slab and to each other. A star marks what is adsorbed. Energies are electronic, with no zero-point energy unless they say so. PET-MAD ran with D3 dispersion. The slab is Mo32Si80, with its lowest 64 atoms held, in a cell of 1.65 nm² by 30 Å, with a dipole correction. Its k-mesh is 2×2 shifted for structures and 2×2 shifted for energies, which are extrapolated from a Gaussian smearing of 0.2 eV. Each energy had a search for lower electronic states. rev-vdW-DF2's also tested for a magnet, and the other methods have spin only where it found one. In a bond or a structure the slab's atoms are marked (s) and the layer's (l), and z is from the slab's highest atom under the layer alone. Atoms count as bonded within 1.22 times the sum of their covalent radii plus 0.1 Å, and hollows of different stacking aren't told apart. Wavenumbers are with the slab held still, so by the reduced mass the stretch of a bond to one of its atoms is too low, by up to about half where that atom is much the lighter. The layer is held still too, so the stretch of a heavy atom's bond to one of its light atoms can be several times too low. The layer's copies are spectators, and whatever the equation names is added to them. Every structure has that same count, which stay whole on the slab but are arranged anew, and its energy is taken against the layer alone, as its own search arranged it, which needn't be the lowest way. What is added can squeeze the spectators into the rest of a small cell, which can cost more than on a wide face at this coverage. Only a metal atom that is added, bare or in a complex, may bond to spectators, and not if one of its ligands is their like. Any other bond to one counts as another species, and so as another step. Whether such a layer would form, or last at a process's temperature, isn't tested here. Each reactant and product is at its lowest found, in a cell of its own with the whole layer. But MoH2Cp2* was sought by landing the free molecule, so a lower form may lie behind a barrier. A path may pass through such a form, and the values still count from the given one.", "the_layer_alone_in_rev-vdW-DF2": {"copies_by_their_bonds": {"I to 1 Si": 8}}, "search": "The learned potential PET-MAD began 32 scans, tried tops in 80 further arrangements of the spectators, and refined the lowest. DFT tried 2 of its lowest paths, and a lower one may exist. Moves between sites, of the spectators too, are taken to be faster than the step.", "known_errors": ["Against 15 barriers of small molecules on Ru, Rh, Ir and NiAl, derived from measurements (three are those of functionals that match molecular beams, one of them RPBE), the mean absolute error was 0.41 eV (46% of the mean size) in rev-vdW-DF2, 0.50 (55%) in r²SCAN+rVV10, 0.35 (39%) in optB88-vdW and 0.16 (18%) in RPBE. On average rev-vdW-DF2 put the 7 from the gas 0.56 eV (77%) too low, the 5 splittings on the surface 0.29 eV (31%) too low and the 3 recombinations 0.28 eV (22%) too high. In rev-vdW-DF2, 29 differences between them of over 0.2 eV (0.87 on average) were 58% off, and 86% had the right sign. So rev-vdW-DF2 missed our pass mark (0.2 eV and 25%, with differences under 50% off and 85% right in sign). RPBE met it. Trends between faces are barely tested. No measured case had a halogen, a precursor or a large ligand, or was on Mo or a silicide.", "In all 26 whole reactions that were checked against tabulated enthalpies (of metal halides, carbonyls and RuO₄), all four methods put the way from the gaseous precursor to the film too far uphill, by a mean 1.6 to 1.9 eV a molecule (47% to 57% of the mean size). Their spread doesn't show this error, and how it's shared among the steps is unknown.", "That check is of clean faces. Among spectators only two values were checked, water's binding among O on Ru and CO's barrier to burning among O on Rh (with 0.44 of a layer, against the measured 0.5), and the mean absolute error was 0.18 eV (20% of the mean size) in rev-vdW-DF2, 0.33 (37%) in r²SCAN+rVV10, 0.18 (21%) in optB88-vdW and 0.27 (30%) in RPBE. These are too few for a pass.", "A lower arrangement may exist. A fragment that is no step's reactant has seldom had such a start.", "Of 161 random states and tops on covered faces, a search twice as long from another seed found one lower by over 0.1 eV for 29 (18%), by 1.12 eV at most, and only a higher one for 25. It found one for 1 of the 2 that had none.", "In 14 random cases with no spin in the narrower cells, VASP's r²SCAN+rVV10 gave the saddles' heights over their two ends within 0.008 eV of this program's on average (1.0% of their mean size), and 0.04 eV at worst."], "outcome": "On the lowest proposed path DFT couldn't converge this step's saddle, so the barrier is only an estimate, which may be too high or too low. The top is no stationary point: DFT relaxed it with its reacting coordinates held where PET-MAD's path was highest, and with springs on any other bond within the adsorbate that was about to part. Its distances from the slab were held too, as a first relaxation slid away from that point or was otherwise unsound. ", "top_above_the_reactants_eV": {"clean": {"rev-vdW-DF2": 1.19, "r²SCAN+rVV10": 1.26, "optB88-vdW": 1.18, "RPBE": 1.19}}, "top_above_the_free_molecule_eV": {"clean": {"rev-vdW-DF2": -0.15, "r²SCAN+rVV10": -0.2, "optB88-vdW": -0.23, "RPBE": 1.09}}, "in_rev-vdW-DF2": {"apart": {"MoH2Cp2*": "Mo to 1 Si"}, "at_the_top": {"bonds_to_the_slab_Å": {"Mo1–Si(s)": [2.52]}, "own_bonds_Å": {"C2–C4": 1.4, "Mo1–C6": 2.26, "C4–C6": 1.44, "C6–C8": 1.45, "C2–C10": 1.41, "C8–C10": 1.4, "Mo1–C12": 2.31, "Mo1–C14": 2.26, "C12–C14": 1.44, "Mo1–C16": 2.35, "C14–C16": 1.43, "Mo1–C18": 2.47, "C16–C18": 1.42, "Mo1–C20": 2.47, "C12–C20": 1.43, "C18–C20": 1.42, "Mo1–H22": 1.72, "Mo1–H23": 1.69}, "bader_charge_e": 0.2, "bader_charges_e": {"Mo1": 1.2, "C2": -0.04, "C4": -0.05, "C6": -0.24, "C8": -0.08, "C10": -0.04, "C12": -0.13, "C14": -0.14, "C16": -0.11, "C18": -0.11, "C20": -0.09}, "work_function_eV": {"the_layer_alone": 5.38, "with_it": 4.54}, "wavenumbers_cm-1": "127i 59 67 72 82 91 95 107 125 139 171 263 322 351 383 546 563 575 587 591 664 709 722 737 757 786 798 804 812 813 817 827 841 843 891 898 934 991 995 1004 1005 1045 1051 1055 1061 1113 1118 1233 1243 1318 1324 1337 1356 1413 1417 1423 1426 1748 1858 3063 3100 3106 3125 3132 3132 3138 3147 3148 3188", "to_the_nearest_spectators_Å": ["Mo1–I(l) 2.98", "H17–I(l) 3.03", "H17–I(l) 3.10"]}}, "notes": ["On the clean face, the reactants are still whole on both sides of the saddle, so it only changes how they're bound. ", "In RPBE the reactant lies above the free molecule at this structure, so barriers and rates from that state mean little there."], "doubts": ["Some of these results are doubtful; see the notes after them."], "notes_on_the_results": {"doubts": ["MoH2Cp2*, with the layer, moves an atom of the slab by about 0.86 Å, so it doesn't simply lie on the face as that was cut.", "In rev-vdW-DF2 1 of 4 starts of MoH2Cp2* on the clean face didn't stay as they were. The lowest of those became MoHCp2* + H*, 0.60 eV below the given state, which may be short-lived."]}, "run_times": ["a search for a fragment's layers with the learned potential PET-MAD (132 atoms): 2,333 s on 16 vCPUs (AMD EPYC).", "anneals by molecular dynamics, and relaxations with a learned potential, and not DFT (120 atoms): 35 s on one shared H100.", "relaxations with a learned potential, and not DFT (120 atoms): 1 s on one shared H100.", "rev-vdW-DF2 relaxation of a slab in our DFT code, 5 runs (120 atoms): 101 to 237 s each on 16 vCPUs (AMD EPYC, Intel Xeon).", "rev-vdW-DF2 single point on a slab in our DFT code, with a search for lower electronic states, 4 runs (120 to 143 atoms): 49 to 308 s each on 16 vCPUs (AMD EPYC, Intel Xeon).", "a search for a fragment's poses with the learned potential PET-MAD (135 atoms): 1,533 s on 16 vCPUs (AMD EPYC).", "a search for a step's saddles with the learned potential PET-MAD, 2 runs (135 to 143 atoms): 4,184 to 5,154 s each on 16 vCPUs (Intel Xeon).", "a search for a fragment's poses among spectators with the learned potential PET-MAD (143 atoms): 1,836 s on 16 vCPUs (Intel Xeon).", "rev-vdW-DF2 search for a saddle and its ends in our DFT code, with the learned potential PET-MAD choosing the steps (143 atoms): 26,791 s on 16 vCPUs (Intel Xeon).", "r²SCAN+rVV10 single point on a slab in our DFT code, with a search for lower electronic states, 2 runs (120 to 143 atoms): 245 to 554 s each on 16 vCPUs (Intel Xeon).", "optB88-vdW single point on a slab in our DFT code, with a search for lower electronic states, 2 runs (120 to 143 atoms): 50 to 86 s each on 16 vCPUs (AMD EPYC, Intel Xeon).", "RPBE single point on a slab in our DFT code, with a search for lower electronic states, 2 runs (120 to 143 atoms): 70 to 73 s each on 16 vCPUs (Intel Xeon).", "rev-vdW-DF2 relaxation of a held top in our DFT code, with the learned potential PET-MAD choosing the steps (143 atoms): 890 s on 16 vCPUs (Intel Xeon).", "rev-vdW-DF2 force constants of an adsorbate by finite differences in our DFT code, 4 runs (143 atoms): 1,101 to 3,085 s each on 16 vCPUs (AMD EPYC, Intel Xeon)."]}